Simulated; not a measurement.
{"formula": "Sr2ZrO4", "space_group": "Pbam", "property": "lattice thermal conductivity", "of": {"temperature_K": 600}, "method": {"name": "the phonons' Boltzmann equation with three-phonon, four-phonon and isotope scattering, and wave-like tunnelling between branches, on forces from r²SCAN", "program": "The DFT code, phono3py 4.13 and FourPhonon 1.3, with our own scripts for the force constants", "known_error": "In our test of r²SCAN near 300 K on 7 crystals with such strongly damped phonons, it was typically a factor of 1.4 from the measured value, and mostly too low."}, "notes": ["The crystal is taken as perfectly ordered, and any mixing of its elements on one kind of site, as in a solid solution, would usually lower the conductivity, and greatly if their masses differ widely.", "The conductivity is a mean over directions, for the perfect lattice as it is at 0 K, whether or not that survives to this temperature.", "The force constants were fitted to the forces in 100 randomly displaced supercells, with Born charges found by perturbation theory with r²SCAN.", "The strongest bonds set the cubic forces' share, which says little of a loosely held atom.", "The carriers' medians are weighted by the heat that each mode carries, and that of the free path needn't be the product of the other two. These medians follow whichever modes still carry the heat, so more scattering can raise them.", "Branches are counted from the lowest at each wavevector.", "The phonons' mesh has 525 wavevectors, and a listed mode's share of the heat is that of all its equivalent wavevectors together. The modes nearest Γ also stand for the longer waves that the mesh misses, so their shares, and those of the lowest frequencies, depend on the mesh.", "Tunnelling between branches is in the conductivity, and is left out of the shares of the heat and of the medians.", "The grains' walls are taken to scatter every phonon. The values by axis within one grain have the bulk crystal's tunnelling.", "Wavevectors q are in the reciprocal axes of the conventional cell.", "The remaining notes are on the crystal's structure and ground state.", "The gap in r²SCAN is typically 20 to 30% too narrow, by our tests."], "caution": "Some of these results are doubtful; see the notes after them.", "values": {"conductivity_W_per_m_K": 3.3, "conductivity_by_axis_W_per_m_K": {"a": 2.6, "b": 2.8, "c": 4.5}, "isotopically_pure_conductivity_W_per_m_K": 3.3, "conductivity_in_100_nm_grains_W_per_m_K": 2.7, "conductivity_by_axis_within_one_100_nm_grain_W_per_m_K": {"a": 2.2, "b": 2.1, "c": 3.9}, "frequency_below_which_heat_is_carried_in_100_nm_grains_cm-1": {"50%": 90, "90%": 277}, "percent_of_heat_by_the_lowest_three_branches_in_100_nm_grains": 49, "lattice_thermal_diffusivity_mm2_per_s": 1.3, "isochoric_heat_capacity_MJ_per_m3_K": 2.63, "heat_carriers": {"median_free_path_nm": 11, "median_speed_km_per_s": 3.1, "median_lifetime_ps": 3.3, "percent_of_heat_capacity_that_carries_half_the_heat": 0.99}, "frequency_below_which_heat_is_carried_cm-1": {"50%": 71, "90%": 234}, "percent_of_heat_by_frequency_cm-1": {"0 to 50": 32, "50 to 100": 32, "100 to 150": 14, "150 to 200": 9, "200 to 250": 4, "250 to 300": 2, "300 to 350": 2, "over 350": 5}, "percent_of_heat_by_branch": {"1": 16, "2": 23, "3": 19, "4": 4, "5": 5, "6": 2, "7 to 42": 31}, "modes_that_carry_the_most_heat": [{"branch": 2, "at": "q = (0, 0, 1/15)", "equivalent_wavevectors": 2, "frequency_cm-1": 24, "speed_km_per_s": 3.6, "lifetime_ps": 56, "percent_of_heat": 3.4}, {"branch": 3, "at": "q = (0, 1/5, 0)", "equivalent_wavevectors": 2, "frequency_cm-1": 36, "speed_km_per_s": 5.5, "lifetime_ps": 22, "percent_of_heat": 3.1}, {"branch": 2, "at": "q = (0, 1/5, 0)", "equivalent_wavevectors": 2, "frequency_cm-1": 25, "speed_km_per_s": 3.6, "lifetime_ps": 45, "percent_of_heat": 2.8}, {"branch": 2, "at": "q = (1/7, 1/5, 1/15)", "equivalent_wavevectors": 8, "frequency_cm-1": 48, "speed_km_per_s": 3.8, "lifetime_ps": 11, "percent_of_heat": 2.7}, {"branch": 3, "at": "q = (1/7, 0, 0)", "equivalent_wavevectors": 2, "frequency_cm-1": 50, "speed_km_per_s": 6.2, "lifetime_ps": 10, "percent_of_heat": 2.4}, {"branch": 3, "at": "q = (0, 1/5, 1/15)", "equivalent_wavevectors": 4, "frequency_cm-1": 59, "speed_km_per_s": 6.1, "lifetime_ps": 7.0, "percent_of_heat": 2.2}, {"branch": 3, "at": "q = (1/7, 1/5, 0)", "equivalent_wavevectors": 4, "frequency_cm-1": 64, "speed_km_per_s": 6.1, "lifetime_ps": 5.8, "percent_of_heat": 2.0}, {"branch": 2, "at": "q = (1/7, 0, 1/15)", "equivalent_wavevectors": 4, "frequency_cm-1": 41, "speed_km_per_s": 3.9, "lifetime_ps": 14, "percent_of_heat": 2.0}], "heat_capacity_weighted_anharmonic_linewidth_percent_of_frequency": 7.1, "cubic_forces_at_classical_thermal_displacements_percent_of_harmonic": 22, "four_phonon_percent_of_heat_carrying_phonons_scattering": 13, "tunnelling_percent_of_conductivity": 17}, "structure": {"cell": {"a": 6.052, "b": 10.252, "c": 3.381}, "sites": [["Sr", "4g", 0.0669, 0.3204, 0], ["Zr", "2b", 0, 0, 0.5], ["O", "4g", 0.2146, 0.0458, 0], ["O", "4h", 0.1322, 0.8139, 0.5]], "relaxed_in": "r²SCAN", "starting_structure": "a calculated one from the Open Quantum Materials Database"}, "ground_state": {"method": "r²SCAN", "program": "dft", "energy_above_hull_meV_per_atom": 30, "magnetic_order": "none"}, "notes_on_the_results": {"notes": ["The conductivity would be 14% higher without four-phonon scattering, and 2% lower in the relaxation-time approximation.", "Our own correction for the longest sound waves, which phono3py's mesh samples poorly, gives 11% of the conductivity.", "Tunnelling isn't calculated again for the mean values without four-phonon scattering, with one isotope of each element and in grains, but is held at 0.57 W/(m K).", "By the fitted force constants, the lowest optical mode at Γ is 80 cm⁻¹, moving the atoms mostly along c, with 98% of its kinetic energy on Zr; and the lowest mode of the waves that double the cell, at q = (0, 1/2, 0), is 56 cm⁻¹, moving the atoms mostly along c, with 45% of its kinetic energy on Zr, 43% on Sr and 11% on O.", "At 600 K its phonons are strongly damped. Heat then also shifts their frequencies, which is left out, and can change the value by a third or more.", "A separate calculation of its harmonic spectrum, by frozen waves, found no imaginary mode at its own wavevectors.", "The remaining notes are on the crystal's structure and ground state.", "Another structure of this formula, one built by analogy in space group P4_2/ncm, lies 15 meV per atom below the crystal."]}, "run_times": {"this_property": ["Drawing of randomly displaced supercells: 2 s on 4 vCPUs (Intel Xeon).", "r²SCAN single point, 50 runs: from 8 s (70 atoms, 4 k-points) to 27 s (56 atoms, 2×2×2 k-mesh) on 16 vCPUs (AMD EPYC), summing to 8.9 min.", "r²SCAN single point, 54 runs: from 11 s (56 atoms, 2 k-points) to 25 s (42 atoms, 2×2×2 k-mesh) on 4 vCPUs (AMD EPYC), summing to 17 min.", "r²SCAN DFPT permittivity and Born charges with their ground state (14 atoms, 48 k-points, further k-points of its own for the field's response): 9 s on 16 vCPUs (AMD EPYC).", "phono3py and FourPhonon, phonon Boltzmann transport with three-phonon scattering and randomly sampled four-phonon processes, after a fit of force constants to given forces (14 atoms, 525 three-phonon q-points): 3.7 min on 16 vCPUs (AMD EPYC).", "Together these used 4.5 vCPU-hours."]}}